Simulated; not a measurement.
{"series": "Guests put into the same voids of amorphous W₄N, in which only the guest changes", "guest": "Y", "host": "amorphous W₄N", "what": "One extra Y atom, put in turn into each cell's roomiest void and the roomiest that lies 4.5 Å or more from that, and the lowest way that was found out of the place in which it comes to rest. That can be the site of a host atom, which it has pushed away. These are single hops, often uphill or with neighbours moving too, and not a path across the film.", "method": "Plane-wave PAW DFT in our DFT code, in neutral cells at the host's own lattice, with a Gaussian smearing of 0.1 eV and no vibrational terms. r²SCAN relaxed the atoms to about 0.025 eV/Å, and ran climbing-image elastic bands to 0.06, at the one k-point (¼, ¼, ¼) and without the program's default test that a top has only one unstable direction. Its energies are single points with a search for lower electronic states, on a shifted 2×2×2 mesh, with a smooth cutoff centred on 510 eV, and are extrapolated to no smearing. PBEsol and RPBE have the same structures, scaled to the host's volume in that functional, with no relaxation or search of their own, so a very low barrier can come out negative. They start from r²SCAN's state, or for a foreign guest from V to Ni afresh, with a moment on it.", "search": "The learned potential PET-MAD-S 1.6 let the guest fall, up to six times, to any lower state that it found within 2 Å or behind a barrier under 0.3 eV. It then pulled it in up to 16 directions until it rested in a well 2 Å or more away, and relaxed up to six of those paths. r²SCAN ran up to four of the lowest. From r²SCAN's start, another learned potential then made bands to up to 32 points around the guest, and r²SCAN ran up to three of the lowest. Where r²SCAN met a lower start, both searches proposed again from there, for up to six rounds in all. r²SCAN's lowest band from the last start that moves the guest 1.8 Å or more is given, with any that ends in a well preferred.", "definitions": "The solution energy is the cell's with the guest, less the host's and that of an atom of the guest's element. Where the host relaxed to a lower state once the guest was taken out, that state is the reference (host_settled_by_eV). The barrier is the path's top over its start, and the top over the element is the sum of those two. Any settling of the glass along the path counts in its top and end. Where the guest's resting place includes the chief moves of a still lower state, which the same cell reached once a guest was taken out in another run, that one is the reference (host_settled_in_another_run_by_eV). An element's reference is its crystal, relaxed in each functional: hexagonal close-packed Y (μB an atom: 0.7 in r²SCAN, though the real metal is no magnet). A rate is (kT/h) exp(−barrier/kT), with that prefactor assumed, for a guest that is already at the start. It ignores the hop back, and so is no rate of diffusion. Neighbours lie within 0.45 Å of the sum of the two covalent radii. Charges and volumes are Bader's, and are null where the program warned of unstable basins at or beside the guest, and for Be, whose charges proved erratic. Moments are Hirshfeld's, and in a host that is otherwise no magnet a small one on the cell alone may be an artefact. atoms_near lists those within 3.6 Å of the guest, by their x, y and z from it in Å. band is at the one k-point, and gives each image's distance of the guest from its start in Å, and its energy in eV. Of the other bands, an unfinished one was usually stopped as too high, so its top is no saddle, and one to no well ends under 0.05 eV below its top. band's_warnings are the program's own codes. estimated_change_at_a_relaxed_volume_eV comes from the pressures and the bulk modulus, and isn't included in any value.", "lab_check": "This missed its check. It rests on three loose measurements of Cu's activation energy, with a mark of 25% on average. The last probably includes the energy of solution, and our mean top over the element is 58% under it. We found no value that we could use for amorphous Ta–N, Ta–Si–N, Ti–Si–N, W–N or a carbide. In 32 scored cases in metallic glasses the same barrier was on average 53% off, and too low in all. So these single hops' barriers and rates shouldn't be taken for those of long-range diffusion. No solution energy was checked.", "known_errors": "Sites differ, so in nitrides and carbides a case's mean solution energy has a standard error of about 0.24 eV (34% of its typical size), and its mean barrier one of 0.23 eV (18%). In other hosts those are 0.16 eV (26%) and 0.18 eV (16%). A missed path leaves a barrier too high, and a missed site leaves a solution energy too high and usually its barrier too low. A settling of the glass that no run exposed counts as binding, and leaves a solution energy too low. The later rounds of the search lowered the first round's top by over 0.1 eV in 161 of 791 voids. In 5% of hops the motion across the top is chiefly the host's, so the barrier of the guest's own step may differ. In 15 cases, a search twice as hard from another seed moved 90 solution energies by a mean of 0.24 eV (31% of their mean size): 22 down and 14 up by over 0.1 eV, and at worst by 2.0. It moved 88 barriers by a mean of 0.29 eV (22% of their mean size): 22 down and 24 up by over 0.1 eV, and at worst by 2.5. It moved those 15 cases' mean barriers by a mean of 0.16 eV (12% of their mean size). Going from the one k-point to the mesh moved 1309 barriers of voids and vacancies by a mean of 0.05 eV (5% of their mean size), and a 3×3×3 mesh then moved 16 voids' barriers by a mean of 0.02 eV (1% of their mean size). VASP's r²SCAN, on the same structures, differed from 23 barriers by a mean of 0.005 eV (0.5% of their mean size). The test of a top's order left 13 voids' barriers unchanged, 12 of them in metallic glasses. Three more, in trial cells of nitrides, gave no comparison, as the repeat found a lower start. No larger cell was tried.", "the_host": {"cells": "3 periodic cells with no surface, chosen from four or five for a low energy and no strong Bragg peak, though so small a cell can be partly ordered or demixed. Learned potentials quenched them from the melt (NEP89, under 1 GPa, at about 200 and 600 K/ps; PET-MAD-S 1.6 at about 1000 K/ps), with springs to keep hot anions from pairing. The learned PET-MAD-S 1.6 annealed each briefly and kept whichever of 550 or more local disturbances, swaps of unlike atoms among them, lowered it, and r²SCAN relaxed it to about zero stress. Such a glass can still settle further, and a deposited film can be more porous, less pure or crystalline.", "atoms_in_a_cell": {"N": 20, "W": 80}, "in_r²SCAN_without_spin": {"density_g_cm3": 17.42, "one_cell's_rough_bulk_modulus_GPa": 300, "states_at_the_Fermi_level_per_eV_and_atom": 0.53, "mean_Bader_charges_e": {"N": -1.56, "W": 0.39}}}, "over_the_voids": {"solution_energy_eV": {"count": 6, "mean": {"r²SCAN": 0.62, "PBEsol": 0.51, "RPBE": 0.67}, "r²SCAN's_range": [-2.33, 2.1], "r²SCAN's_standard_error": 0.75, "methods'_agreement_beyond_0.05_eV": {"on_each_member's_sign": {"agree": 6, "disagree": 0}, "on_each_pair's_order": {"agree": 13, "disagree": 1, "too_close_to_tell": 1}}}, "barrier_eV": {"count": 5, "mean": {"r²SCAN": 2.59, "PBEsol": 2.7, "RPBE": 2.36}, "r²SCAN's_range": [1.55, 4.02], "r²SCAN's_standard_error": 0.48, "methods'_agreement_beyond_0.05_eV": {"on_each_member's_sign": {"agree": 5, "disagree": 0}, "on_each_pair's_order": {"agree": 9, "disagree": 1}}}, "top_over_the_element_eV": {"count": 5, "mean": {"r²SCAN": 2.91, "PBEsol": 2.91, "RPBE": 2.77}, "r²SCAN's_range": [5.47], "r²SCAN's_standard_error": 0.92, "methods'_agreement_beyond_0.05_eV": {"on_each_member's_sign": {"agree": 5, "disagree": 0}, "on_each_pair's_order": {"agree": 9, "disagree": 0, "too_close_to_tell": 1}}}}, "voids": [{"cell": 1, "took_the_site_of_a_host_atom": "W", "solution_energy_eV": {"r²SCAN": 2.06, "PBEsol": 1.77, "RPBE": 2.0}, "barrier_eV": {"r²SCAN": 3.41, "PBEsol": 3.52, "RPBE": 3.23}, "top_over_the_element_eV": {"r²SCAN": 5.47, "PBEsol": 5.29, "RPBE": 5.23}, "end_over_start_eV": {"r²SCAN": 1.51, "PBEsol": 1.52, "RPBE": 1.45}, "log10_of_the_hop's_rate_per_s": {"100 °C": {"r²SCAN": -33.2, "PBEsol": -34.6, "RPBE": -30.7, "spread": 3.9}, "400 °C": {"r²SCAN": -12.4, "PBEsol": -13.2, "RPBE": -11.0, "spread": 2.2}}, "in_r²SCAN": {"start's_distance_from_the_void_Å": 2.4, "at_the_start": {"neighbours": {"N": {"count": 3, "shortest_Å": 2.3, "mean_Å": 2.52}, "W": {"count": 13, "shortest_Å": 2.76, "mean_Å": 3.17}}, "charge_e": 1.53, "volume_Å³": 13.0, "moment_μB": 0.0, "atoms_near": "N 0.73 -1.17 -1.84; N 1.35 0.11 1.91; W 1.13 2.29 -1.04; N -2.38 -1.65 -0.43; W -0.81 -2.74 0.71; W -0.59 0.83 2.77; W 2.01 -2.16 -0.60; W -1.15 -1.77 -2.23; W -1.49 2.61 0.77; W 1.51 -1.95 1.97; W -2.55 -1.06 1.64; W 1.46 2.19 1.87; W 1.90 0.30 -2.60; W -1.13 1.50 -2.63; W -3.08 0.22 -1.18"}, "host_atoms_displaced_over_1_Å_at_the_start": {"W": 1}, "rise_in_the_cell's_pressure_on_insertion_GPa": 4.48, "estimated_change_at_a_relaxed_volume_eV": {"solution_energy": -0.31, "barrier": -0.22}, "at_the_top": {"neighbours": {"N": {"count": 2, "shortest_Å": 2.5, "mean_Å": 2.57}, "W": {"count": 14, "shortest_Å": 2.59, "mean_Å": 3.18}}, "charge_e": 1.4, "volume_Å³": 13.3, "moment_μB": 0.0, "atoms_near": "N 1.79 1.16 1.30; W 1.77 -1.40 1.28; N 0.61 -2.41 -0.89; W -1.65 0.02 -2.10; W -1.74 1.09 2.05; W 0.90 1.49 -2.47; W 2.21 -1.37 -1.59; W -0.91 2.90 -0.60; W -0.61 -1.18 2.95; W -2.95 1.37 -0.29; W 2.06 2.64 -0.08; W -3.09 -1.29 0.04; W 1.09 0.75 3.16; W 0.39 2.86 1.89; W -1.23 -3.12 -1.11; W 0.18 -1.47 -3.22"}, "moving_most_across_the_top": "W, 2.6 Å from the guest", "at_the_end": {"neighbours": {"N": {"count": 2, "shortest_Å": 2.34, "mean_Å": 2.54}, "W": {"count": 14, "shortest_Å": 2.7, "mean_Å": 3.16}}, "charge_e": 1.48, "volume_Å³": 13.0, "moment_μB": 0.0}, "jump_Å": 2.34, "neighbours_left_behind": 8, "other_atoms_that_moved_over_1_Å": ["W 3.0"], "band": [[0.0, 0.0], [0.4, 0.97], [0.6, 2.17], [1.0, 2.87], [1.4, 3.16], [1.7, 3.03], [1.9, 3.28], [2.1, 2.5], [2.3, 2.45], [2.4, 2.02], [2.3, 1.58]], "other_bands'_tops_eV": ["3.88 (unfinished)"], "moved_with_spin": false, "rise_in_the_cell's_pressure_from_start_to_top_GPa": 1.39}}, {"cell": 1, "took_the_site_of_a_host_atom": "W", "solution_energy_eV": {"r²SCAN": 1.43, "PBEsol": 1.25, "RPBE": 1.33}, "barrier_eV": {"r²SCAN": 1.9, "PBEsol": 2.17, "RPBE": 1.81}, "top_over_the_element_eV": {"r²SCAN": 3.33, "PBEsol": 3.42, "RPBE": 3.15}, "end_over_start_eV": {"r²SCAN": 1.43, "PBEsol": 1.59, "RPBE": 1.37}, "log10_of_the_hop's_rate_per_s": {"100 °C": {"r²SCAN": -12.8, "PBEsol": -16.4, "RPBE": -11.6, "spread": 4.8}, "400 °C": {"r²SCAN": -1.1, "PBEsol": -3.1, "RPBE": -0.4, "spread": 2.7}}, "in_r²SCAN": {"start's_distance_from_the_void_Å": 3.4, "at_the_start": {"neighbours": {"N": {"count": 2, "shortest_Å": 2.29, "mean_Å": 2.47}, "W": {"count": 14, "shortest_Å": 2.61, "mean_Å": 3.18}}, "charge_e": 1.4, "volume_Å³": 12.9, "moment_μB": 0.0, "atoms_near": "N -0.52 1.13 -1.92; W -0.28 -2.34 -1.12; N -2.01 -1.33 -1.07; W 0.67 0.34 2.67; W 2.42 -1.33 -0.81; W -1.78 2.16 -0.71; W 1.26 2.54 0.54; W 0.81 0.04 -2.94; W -2.47 0.21 1.80; W -0.94 -2.11 2.08; N 0.29 2.35 2.33; W 2.75 1.27 -1.44; W 3.15 0.12 1.25; W 1.64 -2.73 1.32; W -2.01 -0.03 -2.80; N -2.32 2.37 1.23; N 1.52 2.86 -1.52"}, "host_atoms_displaced_over_1_Å_at_the_start": {"N": 1, "W": 2}, "rise_in_the_cell's_pressure_on_insertion_GPa": 4.99, "estimated_change_at_a_relaxed_volume_eV": {"solution_energy": -0.39, "barrier": -0.31}, "at_the_top": {"neighbours": {"N": {"count": 4, "shortest_Å": 2.41, "mean_Å": 2.59}, "W": {"count": 13, "shortest_Å": 2.65, "mean_Å": 3.24}}, "charge_e": 1.52, "volume_Å³": 13.4, "moment_μB": 0.0, "atoms_near": "N -0.83 -1.49 -1.69; N -1.24 2.17 0.25; W -0.72 1.87 -1.74; N 1.51 1.70 1.41; N 0.62 0.72 -2.62; W 2.12 -0.29 1.93; W -1.08 -0.90 2.55; W 0.45 -2.62 1.35; W 2.70 -1.26 -0.62; W -2.59 -0.52 -1.56; W 0.85 -2.58 -1.73; W 2.63 1.89 -0.27; W -1.63 -2.85 -0.32; W 0.41 3.46 0.50"}, "moving_most_across_the_top": "W, 2.9 Å from the guest", "at_the_end": {"neighbours": {"N": {"count": 3, "shortest_Å": 2.37, "mean_Å": 2.58}, "W": {"count": 14, "shortest_Å": 2.74, "mean_Å": 3.28}}, "charge_e": 1.56, "volume_Å³": 13.6, "moment_μB": 0.0}, "jump_Å": 1.98, "neighbours_left_behind": 6, "other_atoms_that_moved_over_1_Å": ["W 2.2", "W 1.9", "W 1.5", "N 1.2", "W 1.1", "W 1.0"], "band": [[0.0, 0.0], [0.1, 0.15], [0.8, 0.65], [1.1, 0.64], [0.8, 0.67], [1.0, 0.83], [1.4, 0.93], [1.3, 1.67], [1.5, 1.84], [1.6, 1.58], [2.0, 1.27]], "other_bands'_tops_eV": ["7.81 (unfinished)"], "moved_with_spin": false, "rise_in_the_cell's_pressure_from_start_to_top_GPa": 1.75}}, {"cell": 2, "took_the_site_of_a_host_atom": "W", "no_barrier": "The search confirmed no path to another well. That sets no bound on its barrier.", "solution_energy_eV": {"r²SCAN": 2.1, "PBEsol": 2.04, "RPBE": 1.94}, "in_r²SCAN": {"start's_distance_from_the_void_Å": 1.8, "at_the_start": {"neighbours": {"N": {"count": 2, "shortest_Å": 2.29, "mean_Å": 2.5}, "W": {"count": 16, "shortest_Å": 2.87, "mean_Å": 3.27}}, "charge_e": 1.6, "volume_Å³": 13.1, "moment_μB": 0.0}, "host_atoms_displaced_over_1_Å_at_the_start": {"N": 1, "W": 2}, "rise_in_the_cell's_pressure_on_insertion_GPa": 6.26, "estimated_change_at_a_relaxed_volume_eV": {"solution_energy": -0.6}}}, {"cell": 2, "took_the_site_of_a_host_atom": "W", "solution_energy_eV": {"r²SCAN": 1.48, "PBEsol": 1.54, "RPBE": 1.62}, "barrier_eV": {"r²SCAN": 1.55, "PBEsol": 1.67, "RPBE": 1.22}, "top_over_the_element_eV": {"r²SCAN": 3.03, "PBEsol": 3.21, "RPBE": 2.84}, "end_over_start_eV": {"r²SCAN": 1.04, "PBEsol": 1.13, "RPBE": 0.72}, "log10_of_the_hop's_rate_per_s": {"100 °C": {"r²SCAN": -8.0, "PBEsol": -9.7, "RPBE": -3.5, "spread": 6.2}, "400 °C": {"r²SCAN": 1.5, "PBEsol": 0.6, "RPBE": 4.0, "spread": 3.4}}, "in_r²SCAN": {"start's_distance_from_the_void_Å": 2.1, "at_the_start": {"neighbours": {"N": {"count": 3, "shortest_Å": 2.36, "mean_Å": 2.41}, "W": {"count": 13, "shortest_Å": 2.93, "mean_Å": 3.3}}, "charge_e": 1.59, "volume_Å³": 13.8, "moment_μB": 0.0}, "host_atoms_displaced_over_1_Å_at_the_start": {"N": 1, "W": 1}, "rise_in_the_cell's_pressure_on_insertion_GPa": 6.21, "estimated_change_at_a_relaxed_volume_eV": {"solution_energy": -0.59, "barrier": -0.28}, "at_the_top": {"neighbours": {"N": {"count": 5, "shortest_Å": 2.24, "mean_Å": 2.44}, "W": {"count": 13, "shortest_Å": 2.71, "mean_Å": 3.24}}, "charge_e": 1.59, "volume_Å³": 11.8, "moment_μB": 0.0}, "moving_most_across_the_top": "N, 2.2 Å from the guest", "at_the_end": {"neighbours": {"N": {"count": 5, "shortest_Å": 2.23, "mean_Å": 2.46}, "W": {"count": 12, "shortest_Å": 2.75, "mean_Å": 3.16}}, "charge_e": 1.59, "volume_Å³": 11.8, "moment_μB": 0.0}, "jump_Å": 2.08, "neighbours_left_behind": 7, "other_atoms_that_moved_over_1_Å": ["W 1.7", "N 1.7", "W 1.0"], "band": [[0.0, 0.0], [0.5, 1.01], [1.0, 1.11], [1.5, 0.83], [1.7, 0.96], [2.0], [2.1, 1.15]], "other_bands'_tops_eV": ["2.38", "2.71 (unfinished)"], "moved_with_spin": false, "rise_in_the_cell's_pressure_from_start_to_top_GPa": 1.37}}, {"cell": 3, "solution_energy_eV": {"r²SCAN": -2.33, "PBEsol": -2.23, "RPBE": -1.9}, "end_over_start_eV": {"PBEsol": 1.23, "RPBE": 0.97}, "log10_of_the_hop's_rate_per_s": {"100 °C": {"r²SCAN": -15.0, "PBEsol": -14.7, "RPBE": -10.0, "spread": 5.0}, "400 °C": {"r²SCAN": -2.3, "PBEsol": -2.2, "RPBE": 0.4, "spread": 2.7}}, "host_settled_in_another_run_by_eV": {"r²SCAN": 0.29}, "in_r²SCAN": {"start's_distance_from_the_void_Å": 0.8, "at_the_start": {"neighbours": {"N": {"count": 5, "shortest_Å": 2.3, "mean_Å": 2.38}, "W": {"count": 12, "shortest_Å": 2.91, "mean_Å": 3.25}}, "charge_e": 1.78, "volume_Å³": 12.6, "moment_μB": 0.0, "atoms_near": "N -1.88 -0.01 -1.33; N -0.15 -0.19 2.33; N 1.54 -0.20 -1.77; N -0.93 2.15 0.49; N -0.47 -2.46 -0.27; W 1.57 1.89 -1.55; W 2.93 -0.64 -0.29; W -1.53 1.31 2.25; W -1.75 -2.20 1.33; W -1.62 -1.95 -1.84; W -2.32 2.00 -0.98; W 1.29 -1.52 2.56; W 0.75 3.23 0.74; W -3.37 -0.45 0.07; W 1.13 -3.19 0.57; W 1.31 -2.10 -2.43"}, "host_atoms_displaced_over_1_Å_at_the_start": {"N": 1, "W": 3}, "rise_in_the_cell's_pressure_on_insertion_GPa": 3.81, "estimated_change_at_a_relaxed_volume_eV": {"solution_energy": -0.23, "barrier": -0.26}, "at_the_top": {"neighbours": {"N": {"count": 4, "shortest_Å": 2.26, "mean_Å": 2.41}, "W": {"count": 12, "shortest_Å": 2.92, "mean_Å": 3.38}}, "charge_e": 1.81, "volume_Å³": 13.9, "moment_μB": 0.0}, "moving_most_across_the_top": "N, 2.7 Å from the guest", "at_the_end": {"neighbours": {"N": {"count": 3, "shortest_Å": 2.21, "mean_Å": 2.3}, "W": {"count": 10, "shortest_Å": 2.93, "mean_Å": 3.28}}, "charge_e": 1.79, "volume_Å³": 14.3, "moment_μB": 0.0}, "jump_Å": 2.26, "neighbours_left_behind": 11, "other_atoms_that_moved_over_1_Å": ["W 3.1", "W 1.8", "N 1.8"], "band": [[0.0, 0.0], [0.1, 0.19], [0.1, 1.11], [0.1, 1.11], [0.1, 1.74], [0.3, 1.12], [1.7, 1.36], [1.9, 1.03], [2.0, 0.95], [2.4, 1.97], [2.3, 1.03]], "other_bands'_tops_eV": ["3.54 (unfinished)", "4.32 (unfinished)"], "proposed_paths_that_gave_no_band": 1, "moved_with_spin": false, "rise_in_the_cell's_pressure_from_start_to_top_GPa": 1.8}}, {"cell": 3, "solution_energy_eV": {"r²SCAN": -1.02, "PBEsol": -1.32, "RPBE": -0.99}, "barrier_eV": {"r²SCAN": 4.02, "PBEsol": 4.12, "RPBE": 3.86}, "top_over_the_element_eV": {"r²SCAN": 3.0, "PBEsol": 2.8, "RPBE": 2.87}, "end_over_start_eV": {"r²SCAN": 3.96, "PBEsol": 4.1, "RPBE": 3.85}, "log10_of_the_hop's_rate_per_s": {"100 °C": {"r²SCAN": -41.4, "PBEsol": -42.8, "RPBE": -39.2, "spread": 3.6}, "400 °C": {"r²SCAN": -16.9, "PBEsol": -17.7, "RPBE": -15.7, "spread": 2.0}}, "in_r²SCAN": {"start's_distance_from_the_void_Å": 0.9, "at_the_start": {"neighbours": {"N": {"count": 4, "shortest_Å": 2.34, "mean_Å": 2.56}, "W": {"count": 14, "shortest_Å": 2.9, "mean_Å": 3.32}}, "charge_e": 1.7, "volume_Å³": 13.5, "moment_μB": 0.0}, "host_atoms_displaced_over_1_Å_at_the_start": {"N": 4, "W": 5}, "rise_in_the_cell's_pressure_on_insertion_GPa": 3.97, "estimated_change_at_a_relaxed_volume_eV": {"solution_energy": -0.23, "barrier": -0.25}, "at_the_top": {"neighbours": {"N": {"count": 2, "shortest_Å": 2.19, "mean_Å": 2.24}, "W": {"count": 12, "shortest_Å": 2.87, "mean_Å": 3.22}}, "charge_e": 1.51, "volume_Å³": 13.7, "moment_μB": 0.0, "atoms_near": "N 1.52 -1.43 0.68; N -2.23 0.47 0.11; W -2.38 -1.54 -0.49; W 2.66 0.59 0.94; W 0.49 0.94 -2.76; W 0.65 2.84 -0.69; W -0.77 -1.63 2.40; W 0.42 -3.07 0.19; W -2.23 1.37 -1.69; W -2.23 0.54 2.14; W 0.08 2.62 1.90; W -0.40 -2.62 -2.34"}, "moving_most_across_the_top": "N, 2.2 Å from the guest", "at_the_end": {"neighbours": {"N": {"count": 2, "shortest_Å": 2.2, "mean_Å": 2.23}, "W": {"count": 11, "shortest_Å": 2.82, "mean_Å": 3.15}}, "charge_e": 1.52, "volume_Å³": 13.4, "moment_μB": 0.0}, "jump_Å": 2.52, "neighbours_left_behind": 11, "other_atoms_that_moved_over_1_Å": ["N 1.3", "W 1.3", "W 1.2"], "band": [[0.0, 0.0], [0.1, 1.04], [0.3, 2.02], [1.7, 3.74], [2.1, 4.06], [2.3, 4.18], [2.5, 4.05]], "other_bands'_tops_eV": ["4.79"], "moved_with_spin": false, "rise_in_the_cell's_pressure_from_start_to_top_GPa": 1.76}}], "run_times": ["a search for paths on the learned potential PET-MAD-S 1.6 (101 atoms): 3,422 s on 16 vCPUs (Intel Xeon).", "r²SCAN relaxations and elastic bands in our DFT code, for a guest in a void, 9 runs (101 atoms): 13 to 149 s each on one H100.", "searches for saddles and their ends with a learned potential, and not DFT, 6 runs (101 atoms): 3 to 59 s each on one shared H100.", "searches for lower electronic states, and single points in r²SCAN, PBEsol and RPBE, in our DFT code, 6 runs (101 atoms): 32 to 97 s each on one H100.", "a search for paths on the learned potential PET-MAD-S 1.6 (101 atoms): 1,540 s on 4 vCPUs (AMD EPYC).", "r²SCAN relaxation of an element's crystal in our DFT code (2 atoms): 22 s on 8 vCPUs (AMD EPYC).", "PBEsol relaxation of an element's crystal in our DFT code (2 atoms): 14 s on 8 vCPUs (AMD EPYC).", "RPBE relaxation of an element's crystal in our DFT code (2 atoms): 13 s on 8 vCPUs (AMD EPYC).", "searches for lower electronic states, and single points in r²SCAN, PBEsol and RPBE, in our DFT code, 3 runs (100 atoms): 28 to 32 s each on one H200."]}